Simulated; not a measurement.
{"formula": "Sr2GeO4", "space_group": "Ama2", "property": "Bader charges", "method": {"name": "r²SCAN, with Bader's analysis of the density", "program": "our DFT code", "known_error": "In our tests on over 100 crystals, our DFT code's and VASP's mean charges of an element differed by 0.01 e in the median, and by about 0.3 e at most, in perchlorates, where our DFT code's match a calculation with all the electrons."}, "notes": ["A Bader charge is not an oxidation state: in a salt it's usually smaller, and in an alloy it also counts how the atoms share the space.", "Our own script averages the atoms' charges, and gives any maximum of the density on a bond between two like atoms of a non-metal or metalloid to those atoms.", "The remaining notes are on the crystal's structure and ground state.", "The gap in r²SCAN is typically 20 to 30% too narrow, by our tests."], "values": {"mean_charges_e": {"Sr": 1.63, "Ge": 2.36, "O": -1.4}, "mean_basin_volumes_Å3": {"Sr": 17.5, "Ge": 8.0, "O": 16.4}}, "structure": {"cell": {"a": 7.916, "b": 9.329, "c": 5.881}, "sites": [["Sr", "4a", 0, 0, 0], ["Sr", "4b", 0.25, 0.1704, 0.4978], ["Ge", "4b", 0.25, 0.3047, 0.0073], ["O", "4b", 0.25, 0.1306, 0.8932], ["O", "4b", 0.25, 0.4311, 0.7821], ["O", "8c", 0.0717, 0.3143, 0.1867]], "relaxed_in": "r²SCAN", "starting_structure": "a calculated one from the Open Quantum Materials Database"}, "ground_state": {"method": "r²SCAN", "program": "our DFT code", "energy_above_hull_meV_per_atom": 58, "magnetic_order": "none"}, "notes_on_the_results": {"notes": ["The remaining notes are on the crystal's structure and ground state.", "The crystal lies 58 meV per atom above another structure of this formula, one from the Materials Project in space group Pna2_1."]}, "run_times": {"this_property": ["Our DFT code, r²SCAN single point with Bader charges (14 atoms, 180 k-points): 27 s on 4 vCPUs (AMD EPYC)."]}}